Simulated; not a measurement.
{"formula": "Nb2NiSi2", "space_group": "C2/m", "property": "orbital make-up of the electronic states", "method": {"name": "r²SCAN, with Löwdin's projections of the states", "program": "our DFT code", "known_error": "In our tests on 61 crystals, our DFT code and VASP agreed within 0.05 eV on a centre and 1 point on a share nine times in ten, but another choice of orbitals often changes a share by 10 to 60% of itself, and typically moves a centre by 0.1 eV, or by 0.3 for an early metal's d and 0.7 for a metal's p."}, "notes": ["Our DFT code projects the states on free atoms' orbitals, made orthogonal by Löwdin's method, and our own script averages over energy, so counts and shares are approximate.", "A shell's centre is the mean energy of the middle 80% of its filled states, over all its element's atoms, and its marks are the means around their 10% and 90% points. Its count includes its share of the bonds, so a formally empty shell has one too.", "Energies are from the Fermi level, and states are counted down to −12 eV, or −17 for Nb 4d and Si 3p. A shell may have gaps between its marks, so its centre is a mean and needn't be a level. Weight in a distant band can pull a mark far out, and the centre too.", "Densities of states are of both spins, and are converged to about 5%, except beside narrow peaks and in dips. Those at the Fermi level are averaged over about 0.1 eV, so beside a steep edge they take in its tail.", "The rest of the states lies in shells that aren't named, such as most elements' outer s, or in no orbital, as between the atoms. Most metals' empty p shells aren't projected on, so their neighbours' counts and shares take in part of that weight."], "caution": "The crystal's structure or ground state is in some doubt; see the notes after the results.", "structure": {"cell": {"a": 9.553, "b": 3.685, "c": 9.131, "beta": 118.12}, "sites": [["Nb", "4i", 0.0145, 0, 0.1779], ["Nb", "4i", 0.1933, 0, 0.6035], ["Ni", "4i", 0.2894, 0, 0.1506], ["Si", "4i", 0.3543, 0, 0.9372], ["Si", "4i", 0.4772, 0, 0.6156]], "relaxed_in": "r²SCAN", "starting_structure": "a calculated one from the Open Quantum Materials Database"}, "values": {"filled_shells": {"Nb 4d": {"electrons_per_atom": 4.4, "centre_eV": -2.78, "lower_mark_eV": -6.6, "upper_mark_eV": -0.7}, "Ni 3d": {"electrons_per_atom": 8.9, "centre_eV": -2.82, "lower_mark_eV": -4.5, "upper_mark_eV": -1.2}, "Si 3p": {"electrons_per_atom": 2.9, "centre_eV": -4.31, "lower_mark_eV": -7.4, "upper_mark_eV": -1.8}}, "states_at_the_fermi_level_per_eV_per_atom": 0.17, "mean_states_per_eV_per_atom_in_ranges_from_the_fermi_level": {"−1.5 to 0 eV": 0.57, "−0.3 to 0 eV": 0.23, "0 to 0.3 eV": 0.3, "0 to 1.5 eV": 0.5}, "shares_at_the_fermi_level_percent": {"Nb 4d": 69, "Ni 3d": 16, "Si 3p": 9, "the rest": 5}, "states_at_the_fermi_level_per_eV_per_atom_of_its_element": {"Nb 4d": 0.29, "Ni 3d": 0.14, "Si 3p": 0.039}}, "ground_state": {"method": "r²SCAN", "program": "our DFT code", "energy_above_hull_meV_per_atom": 25, "magnetic_order": "none"}, "notes_on_the_results": {"notes": ["Within 1.5 eV of the Fermi level the density of states, per eV and atom and averaged over about 0.1 eV, is highest (0.87) at the upper end of that range. Within 1.5 eV of the Fermi level it is lowest (0.16) at −0.05 eV.", "The remaining notes are on the crystal's structure and ground state.", "The crystal lies 25 meV per atom above another structure of this formula, one from Alexandria in space group Immm."]}, "run_times": {"this_property": ["Our DFT code, r²SCAN single point with density of states (10 atoms, 11×11×11 k-mesh, 20×20×20 k-mesh for the density of states): 98 s on 16 vCPUs (AMD EPYC)."]}}